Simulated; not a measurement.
{"material": "Pb(111) on Hf-ended SrHfO₃(101) (orthorhombic perovskite structure)", "family": "metal films on oxides and halides", "design": {"metal": "Pb(111)", "substrate": "SrHfO3(101):Hf"}, "interface": "Pb(111) on Hf-ended SrHfO₃(101) (orthorhombic perovskite structure)", "metal_structure": "fcc", "model": "A clean film on a clean face, at 0 K. It is strained to a common cell with at least six of its atoms to a layer, and never to a smaller one or a multiple of that, even where the two lattices match, so it usually meets the face at many different sites. The work of adhesion is the work to part them, or twice the metal's surface energy if that is less. The contact angle follows from it by the Young–Dupré equation.", "method": "r²SCAN+rVV10 with PAW at 450 eV, in the DFT code. The learned potential PET-MAD searched for the face's reconstruction and the film's placing, and DFT relaxed the lowest that it found, with the ceramic's lower half held and the film's outer layers rigid. There is no dipole correction. Each material's crystal and surface energy, and an insulator's band edges, were calculated once beforehand, and aren't among this design's timed runs.", "check_against_measurements": {"summary": "The work of adhesion was compared with published wetting, mostly read at second hand (Harding 1970, Ogino 1973, Li 1992, Gladkikh 2015, and others). Nearly all is of liquid drops, whose works were divided by 0.78, the median ratio of the liquids' measured tensions to the calculated surface energies. On 46 pairs, changes were 0.73 J/m² off, against 0.84 for predicting none, but changes of substrate alone were no better than predicting none, and Fe, Co and Ni on silica came out about 1 J/m² too low. So the least change is supported only for a change of metal. A single contact angle, fitted to all pairs, does better, at 0.60. Pairs that reacted in the laboratory were left out, though some are allowed here, such as Ti on MgO. The angle was not scored, and the height and the barrier are unchecked. Three pairs that were found later, on Y₂O₃ and BaTiO₃, were missed by 0.4 to 0.6 J/m², and leave those figures nearly as they are. Only 16 of the listed crystals were compared, so the rest are unchecked, as are films of Sb, Bi and compounds.", "properties": {"work of adhesion": {"bar": "missed, with an error in a change of 0.73 J/m² where at most 0.45 was allowed, and 73% of signs right where 80% were needed", "least_change_taken_as_resolved": "0.8 J/m²"}}, "failed": {"a work of adhesion's change between two substrates": "an error in a change of 0.68 J/m², against a bar of 0.45 and 0.60 for predicting no change"}}, "warnings": ["This face's ending names its highest atoms, or an ionic crystal's highest cation, which needn't make up its whole outer plane.", "To fit the cell, the film is strained by over 7% in one direction, far more than a thick film would hold. The work to part is that strained film's, while the metal's surface energy, which sets the contact angle and caps the work of adhesion, is the unstrained one."], "work_of_adhesion_J_per_m2": 0.6, "work_to_part_J_per_m2": 0.6, "work_to_part_before_sides_relax_J_per_m2": 0.69, "work_to_part_by_PET_MAD_J_per_m2": 0.27, "given_back_as_sides_relax_J_per_m2": {"film": 0.04, "ceramic": 0.06}, "contact_angle_degrees": 74, "metal_surface_energy_J_per_m2": 0.47, "ceramic_surface_energy_mean_of_both_faces_J_per_m2": 1.5, "first_layer_above_highest_ceramic_atom_angstrom": 2.57, "first_layer_to_nearest_ceramic_atom": {"Pb–O": {"least_angstrom": 2.48, "mean_angstrom": 3.21, "film_atoms": 12, "film_atoms_near_the_least": 4, "near_means_within_angstrom": 0.35}, "Pb–Hf": {"least_angstrom": 3.46, "mean_angstrom": 3.56, "film_atoms": 12, "film_atoms_near_the_least": 12, "near_means_within_angstrom": 0.35}, "Pb–Sr": {"least_angstrom": 5.03, "mean_angstrom": 5.26, "film_atoms": 12, "film_atoms_near_the_least": 10, "near_means_within_angstrom": 0.35}}, "in_the_top_angstrom_of_a_cell_of_the_bare_face": "8 O and 4 Hf", "area_angstrom2": 132.8, "film_principal_strains": [0.0965, -0.0504], "angle_as_laid_between_film_shortest_in_plane_bond_and_face_shortest_repeat_degrees": 11.3, "k_mesh": [2, 2, 1], "electron_barrier_with_HSE06_edges_eV": 2.65, "ceramic_HSE06_gap_on_its_mesh_eV": 5.88, "barrier_range_over_the_middle_atoms_eV": 0.18, "barrier_definition": "The bulk's HSE06 conduction edge, lined up on the electrostatic potential at the slab's middle atoms, less the slab's r²SCAN+rVV10 Fermi level. The range is the span of those atoms' line-ups. That span is between single sites of a thin, relaxed slab, and isn't the mean's error. In 173 test designs the innermost atoms alone moved the mean by at most about 0.25 eV.", "bulk_HSE06_and_r2SCAN_edges_seconds_on_16_CPUs": 79, "crystals": ["SrHfO₃ is indexed in Pnma, with a = 5.781 Å, b = 8.139 Å, c = 5.754 Å, as DFT relaxed it. It started from the Materials Project's entry mp-3378, which PET-MAD relaxed first."], "structure_relaxed_by_PET_MAD": {"cell_angstrom": [[8.156, -8.139, 0.0], [8.156, 8.139, 0.0], [0.0, 0.0, 32.847]], "elements": ["O", "O", "O", "O", "O", "O", "O", "O", "Hf", "Hf", "Hf", "Hf", "Hf", "Hf", "Hf", "Hf", "O", "O", "O", "O", "O", "O", "O", "O", "Sr", "Sr", "Sr", "Sr", "O", "O", "O", "O", "O", "O", "O", "O", "Sr", "Sr", "Sr", "Sr", "O", "O", "O", "O", "O", "O", "O", "O", "Hf", "Hf", "Hf", "Hf", "Hf", "Hf", "Hf", "Hf", "O", "O", "O", "O", "O", "O", "O", "O", "Sr", "Sr", "Sr", "Sr", "O", "O", "O", "O", "O", "O", "O", "O", "Sr", "Sr", "Sr", "Sr", "O", "O", "O", "O", "O", "O", "O", "O", "Hf", "Hf", "Hf", "Hf", "Hf", "Hf", "Hf", "Hf", "O", "O", "O", "O", "O", "O", "O", "O", "Sr", "Sr", "Sr", "Sr", "O", "O", "O", "O", "O", "O", "O", "O", "Sr", "Sr", "Sr", "Sr", "Pb", "Pb", "Pb", "Pb", "Pb", "Pb", "Pb", "Pb", "Pb", "Pb", "Pb", "Pb", "Pb", "Pb", "Pb", "Pb", "Pb", "Pb", "Pb", "Pb", "Pb", "Pb", "Pb", "Pb", "Pb", "Pb", "Pb", "Pb", "Pb", "Pb", "Pb", "Pb", "Pb", "Pb", "Pb", "Pb", "Pb", "Pb", "Pb", "Pb", "Pb", "Pb", "Pb", "Pb", "Pb", "Pb", "Pb", "Pb"], "positions_angstrom": [[10.269, -2.035, 15.767], [10.224, 6.107, 16.211], [4.12, 3.972, 16.001], [12.276, 4.057, 15.718], [4.125, 0.042, 15.681], [12.288, 0.102, 16.089], [6.319, 2.032, 16.063], [6.293, -6.107, 15.754], [10.263, -0.019, 15.655], [2.087, -0.044, 15.632], [14.308, 0.008, 15.613], [6.161, 0.003, 15.628], [6.149, 4.074, 15.641], [6.152, -4.081, 15.629], [10.248, -4.05, 15.644], [10.244, 4.109, 15.639], [6.065, 6.093, 15.354], [6.175, -2.022, 15.346], [8.228, -0.03, 15.389], [8.182, 8.044, 15.365], [8.213, -4.018, 15.372], [8.187, 4.143, 15.38], [10.168, -6.139, 15.405], [10.199, 2.068, 15.385], [4.043, 2.006, 13.818], [12.241, 2.071, 13.842], [8.163, 2.035, 13.816], [8.143, -6.094, 13.824], [10.54, -3.878, 13.684], [10.41, 4.469, 13.688], [10.569, -0.199, 13.694], [2.248, -0.398, 13.686], [5.996, 0.373, 13.68], [13.955, 0.222, 13.675], [5.874, 3.737, 13.701], [5.936, -4.323, 13.662], [8.287, -2.033, 13.763], [8.245, 6.098, 13.683], [12.348, -2.043, 13.628], [4.246, -2.044, 13.67], [6.365, 6.094, 12.006], [6.409, -2.022, 12.012], [8.212, -4.385, 11.872], [8.197, 3.772, 11.89], [8.19, -7.85, 11.897], [8.221, 0.321, 11.872], [2.421, 2.014, 11.878], [10.59, 2.057, 11.886], [14.317, -0.014, 11.605], [6.189, -0.008, 11.616], [10.246, 0.012, 11.62], [2.071, -0.016, 11.614], [10.236, -4.079, 11.616], [10.234, 4.084, 11.614], [6.168, 4.07, 11.608], [6.183, -4.05, 11.616], [9.912, -2.034, 11.471], [9.901, 6.105, 11.355], [12.278, -0.291, 11.351], [4.13, -0.296, 11.451], [12.281, -3.785, 11.386], [4.127, -3.762, 11.42], [5.942, 2.034, 11.274], [14.094, 2.036, 11.315], [8.139, 2.034, 9.743], [8.139, -6.105, 9.743], [4.013, 2.034, 9.701], [12.169, 2.034, 9.701], [6.409, 4.384, 9.592], [6.409, -3.755, 9.592], [14.565, -0.316, 9.592], [6.409, -0.316, 9.592], [1.866, 0.301, 9.585], [10.022, 0.301, 9.585], [10.022, -4.372, 9.586], [10.022, 3.768, 9.586], [12.403, -2.035, 9.549], [4.247, -2.035, 9.549], [8.297, -2.035, 9.475], [8.297, 6.104, 9.475], [10.555, -2.035, 7.832], [2.399, -2.035, 7.832], [4.136, 3.692, 7.738], [12.292, 3.692, 7.738], [4.136, 0.376, 7.739], [12.293, 0.376, 7.739], [6.572, 2.034, 7.79], [6.572, -6.105, 7.79], [10.256, 0.021, 7.498], [2.1, 0.021, 7.498], [10.256, -4.092, 7.498], [10.256, 4.048, 7.498], [14.327, -0.013, 7.513], [6.171, -0.013, 7.513], [6.171, 4.082, 7.513], [6.171, -4.058, 7.513], [13.905, -2.035, 7.35], [5.749, -2.035, 7.35], [8.219, -0.373, 7.348], [8.219, 7.766, 7.348], [8.219, -3.698, 7.348], [8.219, 4.441, 7.348], [9.945, -6.105, 7.154], [9.945, 2.034, 7.154], [4.154, 2.034, 5.717], [12.31, 2.034, 5.717], [7.92, 2.034, 5.688], [7.92, -6.105, 5.688], [10.437, -3.724, 5.5], [10.437, 4.416, 5.5], [10.438, -0.348, 5.5], [2.281, -0.348, 5.5], [6.045, 0.331, 5.519], [14.201, 0.331, 5.519], [6.045, 3.737, 5.519], [6.045, -4.402, 5.519], [8.526, -2.035, 5.574], [8.526, 6.104, 5.574], [12.217, -2.036, 5.59], [4.061, -2.036, 5.59], [16.055, 0.634, 18.831], [19.48, 1.286, 18.835], [12.144, -3.559, 18.595], [15.388, -2.733, 18.796], [18.748, -2.055, 18.648], [22.182, -1.372, 18.87], [14.697, -6.12, 18.568], [18.116, -5.415, 18.864], [13.434, 3.296, 18.912], [16.864, 4.006, 18.845], [9.247, -0.69, 18.916], [12.551, -0.046, 18.626], [14.193, 1.376, 21.548], [17.618, 2.15, 21.526], [10.164, -2.604, 21.5], [13.555, -2.007, 21.525], [16.893, -1.221, 21.563], [20.314, -0.582, 21.526], [12.854, -5.356, 21.587], [16.226, -4.604, 21.504], [19.672, -3.995, 21.552], [14.944, 4.824, 21.533], [15.53, -8.028, 21.572], [10.772, 0.816, 21.569], [12.333, 2.283, 24.487], [15.732, 2.961, 24.487], [8.255, -1.787, 24.487], [11.653, -1.109, 24.487], [15.052, -0.43, 24.487], [18.45, 0.248, 24.487], [10.974, -4.5, 24.487], [14.372, -3.822, 24.487], [17.771, -3.144, 24.487], [21.169, -2.465, 24.487], [13.692, -7.213, 24.487], [17.091, -6.535, 24.487], [16.411, 0.926, 27.347], [19.81, 1.604, 27.347], [12.333, -3.144, 27.347], [15.732, -2.465, 27.347], [19.13, -1.787, 27.347], [22.528, -1.109, 27.347], [15.052, -5.857, 27.347], [18.45, -5.178, 27.347], [13.692, 3.639, 27.347], [17.091, 4.317, 27.347], [9.614, -0.43, 27.347], [13.013, 0.248, 27.347]]}, "structure_relaxed_by_DFT": {"cell_angstrom": [[8.156, -8.139, 0.0], [8.156, 8.139, 0.0], [0.0, 0.0, 32.847]], "elements": ["O", "O", "O", "O", "O", "O", "O", "O", "Hf", "Hf", "Hf", "Hf", "Hf", "Hf", "Hf", "Hf", "O", "O", "O", "O", "O", "O", "O", "O", "Sr", "Sr", "Sr", "Sr", "O", "O", "O", "O", "O", "O", "O", "O", "Sr", "Sr", "Sr", "Sr", "O", "O", "O", "O", "O", "O", "O", "O", "Hf", "Hf", "Hf", "Hf", "Hf", "Hf", "Hf", "Hf", "O", "O", "O", "O", "O", "O", "O", "O", "Sr", "Sr", "Sr", "Sr", "O", "O", "O", "O", "O", "O", "O", "O", "Sr", "Sr", "Sr", "Sr", "O", "O", "O", "O", "O", "O", "O", "O", "Hf", "Hf", "Hf", "Hf", "Hf", "Hf", "Hf", "Hf", "O", "O", "O", "O", "O", "O", "O", "O", "Sr", "Sr", "Sr", "Sr", "O", "O", "O", "O", "O", "O", "O", "O", "Sr", "Sr", "Sr", "Sr", "Pb", "Pb", "Pb", "Pb", "Pb", "Pb", "Pb", "Pb", "Pb", "Pb", "Pb", "Pb", "Pb", "Pb", "Pb", "Pb", "Pb", "Pb", "Pb", "Pb", "Pb", "Pb", "Pb", "Pb", "Pb", "Pb", "Pb", "Pb", "Pb", "Pb", "Pb", "Pb", "Pb", "Pb", "Pb", "Pb", "Pb", "Pb", "Pb", "Pb", "Pb", "Pb", "Pb", "Pb", "Pb", "Pb", "Pb", "Pb"], "positions_angstrom": [[10.266, -2.035, 15.787], [10.234, 6.109, 16.179], [4.134, 3.975, 15.942], [12.287, 4.061, 15.709], [4.134, 0.046, 15.673], [12.295, 0.087, 16.059], [6.335, 2.035, 16.06], [6.293, -6.105, 15.772], [10.269, -0.019, 15.638], [2.093, -0.038, 15.622], [14.318, 0.011, 15.612], [6.172, 0.003, 15.619], [6.16, 4.074, 15.623], [6.167, -4.08, 15.622], [10.259, -4.05, 15.635], [10.253, 4.107, 15.626], [6.098, 6.094, 15.346], [6.186, -2.02, 15.346], [8.236, -0.027, 15.377], [8.195, 8.059, 15.364], [8.221, -4.021, 15.379], [8.202, 4.138, 15.368], [10.182, -6.135, 15.395], [10.212, 2.065, 15.381], [4.051, 2.009, 13.817], [12.25, 2.075, 13.832], [8.169, 2.038, 13.808], [8.146, -6.094, 13.82], [10.525, -3.859, 13.678], [10.421, 4.462, 13.68], [10.57, -0.215, 13.686], [2.256, -0.392, 13.68], [6.001, 0.373, 13.679], [13.974, 0.234, 13.676], [5.896, 3.732, 13.692], [5.956, -4.33, 13.662], [8.3, -2.035, 13.76], [8.255, 6.1, 13.69], [12.362, -2.047, 13.631], [4.253, -2.041, 13.672], [6.372, 6.095, 12.001], [6.414, -2.023, 12.007], [8.217, -4.385, 11.859], [8.205, 3.773, 11.875], [8.196, -7.848, 11.886], [8.226, 0.319, 11.864], [2.424, 2.016, 11.874], [10.591, 2.054, 11.882], [14.323, -0.011, 11.608], [6.194, -0.006, 11.617], [10.252, 0.01, 11.617], [2.077, -0.017, 11.615], [10.241, -4.078, 11.615], [10.241, 4.085, 11.612], [6.175, 4.069, 11.607], [6.189, -4.051, 11.615], [9.925, -2.034, 11.449], [9.919, 6.105, 11.345], [12.285, -0.285, 11.348], [4.137, -0.289, 11.443], [12.287, -3.79, 11.386], [4.134, -3.77, 11.417], [5.946, 2.034, 11.275], [14.095, 2.036, 11.316], [8.139, 2.034, 9.743], [8.139, -6.105, 9.743], [4.013, 2.034, 9.701], [12.169, 2.034, 9.701], [6.409, 4.384, 9.592], [6.409, -3.755, 9.592], [14.565, -0.316, 9.592], [6.409, -0.316, 9.592], [1.866, 0.301, 9.585], [10.022, 0.301, 9.585], [10.022, -4.372, 9.586], [10.022, 3.768, 9.586], [12.403, -2.035, 9.549], [4.247, -2.035, 9.549], [8.297, -2.035, 9.475], [8.297, 6.104, 9.475], [10.555, -2.035, 7.832], [2.399, -2.035, 7.832], [4.136, 3.692, 7.738], [12.292, 3.692, 7.738], [4.136, 0.376, 7.739], [12.293, 0.376, 7.739], [6.572, 2.034, 7.79], [6.572, -6.105, 7.79], [10.256, 0.021, 7.498], [2.1, 0.021, 7.498], [10.256, -4.092, 7.498], [10.256, 4.048, 7.498], [14.327, -0.013, 7.513], [6.171, -0.013, 7.513], [6.171, 4.082, 7.513], [6.171, -4.058, 7.513], [13.905, -2.035, 7.35], [5.749, -2.035, 7.35], [8.219, -0.373, 7.348], [8.219, 7.766, 7.348], [8.219, -3.698, 7.348], [8.219, 4.441, 7.348], [9.945, -6.105, 7.154], [9.945, 2.034, 7.154], [4.154, 2.034, 5.717], [12.31, 2.034, 5.717], [7.92, 2.034, 5.688], [7.92, -6.105, 5.688], [10.437, -3.724, 5.5], [10.437, 4.416, 5.5], [10.438, -0.348, 5.5], [2.281, -0.348, 5.5], [6.045, 0.331, 5.519], [14.201, 0.331, 5.519], [6.045, 3.737, 5.519], [6.045, -4.402, 5.519], [8.526, -2.035, 5.574], [8.526, 6.104, 5.574], [12.217, -2.036, 5.59], [4.061, -2.036, 5.59], [16.044, 0.64, 18.798], [19.512, 1.296, 18.784], [12.125, -3.532, 18.643], [15.417, -2.728, 18.791], [18.727, -2.063, 18.632], [22.106, -1.371, 18.861], [14.682, -6.129, 18.56], [18.114, -5.487, 18.828], [13.318, 3.247, 18.83], [16.813, 4.002, 18.825], [9.192, -0.745, 18.86], [12.54, -0.095, 18.62], [14.134, 1.384, 21.512], [17.61, 2.108, 21.428], [10.143, -2.621, 21.467], [13.541, -2.021, 21.486], [16.852, -1.227, 21.505], [20.274, -0.561, 21.507], [12.818, -5.328, 21.55], [16.235, -4.66, 21.471], [19.654, -4.01, 21.5], [14.876, 4.77, 21.416], [15.507, -8.1, 21.521], [10.733, 0.774, 21.485], [12.346, 2.298, 24.377], [15.745, 2.976, 24.377], [8.268, -1.772, 24.377], [11.667, -1.094, 24.377], [15.065, -0.415, 24.377], [18.464, 0.263, 24.377], [10.987, -4.485, 24.377], [14.386, -3.807, 24.377], [17.784, -3.128, 24.377], [21.183, -2.45, 24.377], [13.706, -7.198, 24.377], [17.104, -6.52, 24.377], [16.425, 0.941, 27.238], [19.823, 1.619, 27.238], [12.346, -3.129, 27.238], [15.745, -2.45, 27.238], [19.144, -1.772, 27.238], [22.542, -1.094, 27.238], [15.065, -5.842, 27.238], [18.464, -5.163, 27.238], [13.706, 3.654, 27.238], [17.104, 4.332, 27.238], [9.628, -0.416, 27.238], [13.026, 0.263, 27.238]]}, "run_times": ["search of a film's placings with PET-MAD (168 atoms): 119 s on 16 vCPUs (AMD EPYC).", "r²SCAN+rVV10 relaxation of a slab, 5 runs (48 to 168 atoms): 29 to 414 s each on 16 vCPUs (AMD EPYC, Intel Xeon).", "r²SCAN+rVV10 levels of a slab (168 atoms): 143 s on 16 vCPUs (AMD EPYC)."]}